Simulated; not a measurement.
{"formula": "Na2CaZrO4", "space_group": "P2/m", "property": "effective masses", "method": {"name": "r²SCAN without spin–orbit coupling or phonons, as the bare bands' conductivity masses, averaged over each edge's carriers at 300 K", "program": "The DFT code and BoltzTraP2 26.3.1", "known_error": "In our tests against HSE06 with spin–orbit coupling, r²SCAN's mean masses were 8% off for the electrons of 12 semiconductors and 13% off for the holes of nine, which were mostly too light."}, "notes": ["A carrier's mass is the harmonic mean over directions.", "The distance to the next band is the least at one k-point, among the states within 0.1 eV of the edge.", "The remaining notes are on the crystal's structure and ground state.", "The gap in r²SCAN is typically 20 to 30% too narrow, by our tests."], "values": {"electron_mass_mₑ": 1.3, "electron_masses_by_direction_mₑ": {"along b": 0.64, "along [101]": 1.9, "along [10−1]": 5.0}, "electron_density_of_states_mass_mₑ": 1.7, "effective_density_of_conduction_states_at_300_K_per_cm3": 5.5e+19, "conduction_bottom_at": "Γ", "distance_to_the_next_conduction_band_eV": 1.05, "hole_mass_mₑ": 1.7, "hole_masses_by_direction_mₑ": {"along b": 0.82, "along a": 1.8, "normal to the ab plane": 30}, "hole_density_of_states_mass_mₑ": 2.8, "effective_density_of_valence_states_at_300_K_per_cm3": 1.2e+20, "valence_top_at": "Γ", "distance_to_the_next_valence_band_eV": 0.11}, "structure": {"cell": {"a": 5.784, "b": 3.283, "c": 5.773, "beta": 109.55}, "sites": [["Na", "1a", 0, 0, 0], ["Na", "1e", 0.5, 0.5, 0], ["Ca", "1f", 0, 0.5, 0.5], ["Zr", "1g", 0.5, 0, 0.5], ["O", "2m", 0.2693, 0, 0.7095], ["O", "2n", 0.2843, 0.5, 0.2898]], "relaxed_in": "r²SCAN", "starting_structure": "a calculated one from the Alexandria database"}, "ground_state": {"method": "r²SCAN", "program": "dft", "energy_above_hull_meV_per_atom": 33, "magnetic_order": "none"}, "run_times": {"this_property": ["r²SCAN single point with band energies, 2 runs (8 atoms, 96 k-points): 14 s (bands at 144 k-points) and 17 s (bands at 258 k-points) on 4 vCPUs (Intel Xeon).", "r²SCAN single point with band energies, 3 runs (8 atoms, 96 k-points): from 8 s (bands at 287 k-points) to 11 s (bands at 320 k-points) on 16 vCPUs (Intel Xeon), summing to 28 s.", "BoltzTraP2, band interpolation and Boltzmann transport (8 atoms, 4 bands, 661 irreducible k-points): 9 s on 4 vCPUs (AMD EPYC).", "Together these used 10 vCPU-minutes."]}}